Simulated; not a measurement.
{"material": "TaPd₃ on c-BN(001)", "family": "contacts to nitride semiconductors", "design": {"semiconductor": "c-BN", "face": "(001)", "contact": "TaPd3"}, "name": "TaPd₃ on c-BN(001)", "semiconductor": "c-BN", "semiconductor_face": "(001)", "contact": "TaPd3", "contact_structure": "relaxed from COD 1523443", "contact_space_group": "I4/mmm", "spin": "none, so any magnetic order is left out", "terminating_element": null, "segregated_element": null, "method": "Periodic cells of alternating semiconductor and contact, each with two interfaces and its own orientation of the contact, which takes the strain. The learned potential PET-MAD chose each cell's endings and arrangement. Our DFT code then relaxed all but the semiconductor's middle in r²SCAN (PAW, 480 eV). A barrier joins r²SCAN's Fermi level to the bulk's HSE06 band edges through the electrostatic potential in that middle, with spin–orbit coupling in the valence edge. It and the interface energy are means of the cell's two interfaces. The interface energy is against the bulk semiconductor and the strained contact, whose strain energy is the learned potential's, at the chemical potentials given, which are in the middle of any range that is left free, and against the pure element for any added atoms. That with no reservoir has each cell at the potentials that favour it least, of those that the two crystals allow. A relaxation has settled once its forces are under 0.12 eV/Å and the next step promises under 0.03 eV, or once they are under 0.35 eV/Å and two steps have gained under 0.03 eV.", "check_against_measurements": {"summary": "This method failed its comparison with measurements on such contacts. Against published electron barriers of 13 contacts on GaN and AlN, it was 1.16 eV off (root mean square), though studies of n-type and p-type layers differ by more than that among themselves. Within one study, the difference between two contacts was 1.00 eV off, which is worse than the 0.42 eV of predicting none. AlGaN₂, BN, most compounds and interface energies are unchecked. That comparison came before the search was made to favour stoichiometric faces, and a rerun of most of its cases was still worse than predicting none. The calculated gaps of GaN and AlN are 3.15 and 5.61 eV, against a measured 3.43 (Liu et al., MRS Proceedings) and 6.02 (Physical Review B 82, 075208, 2010). So these values are this method's, and aren't known to be a real contact's.", "properties": {}}, "notes": ["every interface is clean and at 0 K; the search lets the outer 3 to 4 Å of each crystal mix, which for a reactive metal can take up most or all of the contact, as that may be only 11 Å thick", "the search is short and can miss the lowest arrangement, and the barriers have no image lowering or band bending", "the k-mesh is shifted to leave out the zone's centre, so states at a band's very edge aren't sampled; a negative barrier means that the Fermi level lies in the band, and its size is rough", "VASP supplied the band edges' small steps from the k-mesh to the true extrema, and the spin–orbit shift", "in choosing the cells, any more or less N than a stoichiometric face has was priced at whichever end of the semiconductor's range of chemical potentials favours it least"], "electron_barrier_eV": 3.08, "hole_barrier_eV": 2.7, "hse06_band_gap_eV": 5.78, "interface_energy_J_per_m2": 4.06, "interface_energy_with_no_reservoir_J_per_m2": 4.63, "values_are": "means over the cells", "cells_without_a_result": 0, "barrier_standard_error_eV": 0.28, "barrier_standard_error_is": "from these cells' scatter", "chemical_potentials_against_the_elements_eV": {"B": -1.32, "N": -1.32, "Ta": -0.98, "Pd": -0.33}, "cells": [{"contact_face": "(001)", "contact_strains_percent": [3.7, 3.7], "area_angstrom2": 32.6, "formula": "B45N46Pd20Ta8", "electron_barrier_eV": 2.8, "hole_barrier_eV": 2.98, "interface_energy_J_per_m2": 3.77, "rough_electron_barriers_at_the_semiconductors_upper_and_lower_faces_from_the_field_in_its_middle_eV": [2.64, 2.97], "k_mesh": [6, 6, 1], "largest_force_eV_per_angstrom": 0.325, "relaxation_settled": true, "thickest_mixed_layer_angstrom": 0.0, "contact_atoms": 28, "contact_atoms_over_3.6_angstrom_from_the_semiconductors": 16, "structure_from_the_learned_potential": {"lattice_angstrom": [[2.555, 5.11, 0.0], [-5.11, 2.555, 0.0], [-0.684, -2.601, 30.534]], "species": ["Pd", "Pd", "Pd", "Pd", "Ta", "Ta", "Pd", "Pd", "N", "N", "N", "B", "B", "B", "B", "B", "N", "N", "N", "N", "N", "B", "B", "B", "B", "B", "N", "N", "N", "N", "N", "B", "B", "B", "B", "B", "N", "N", "N", "N", "N", "B", "B", "B", "B", "B", "N", "N", "N", "N", "N", "B", "B", "B", "B", "B", "N", "N", "N", "N", "N", "B", "B", "B", "B", "B", "N", "N", "N", "N", "N", "B", "B", "B", "B", "B", "N", "N", "N", "N", "N", "B", "B", "B", "B", "B", "N", "N", "N", "N", "N", "B", "B", "B", "B", "B", "N", "N", "N", "Pd", "Pd", "Ta", "Ta", "Pd", "Pd", "Pd", "Pd", "Pd", "Pd", "Ta", "Ta", "Pd", "Pd", "Pd", "Pd", "Pd", "Pd", "Ta", "Ta"], "cartesian_positions_angstrom": [[2.024, 5.153, -11.504], [0.686, 2.598, -11.535], [-1.952, 3.908, -11.423], [-0.514, 6.379, -11.264], [-2.572, 5.93, -9.539], [-0.482, 3.627, -9.396], [-3.715, 3.025, -9.0], [1.211, 5.599, -8.922], [1.257, 2.522, -8.115], [-1.345, 5.081, -8.095], [-1.26, 2.451, -8.022], [-5.088, 2.562, -7.236], [-0.122, 5.138, -7.229], [-2.589, 5.09, -7.193], [0.032, 2.521, -7.183], [-2.462, 2.556, -7.181], [-2.557, 6.406, -6.331], [-0.028, 6.394, -6.322], [0.008, 3.844, -6.312], [0.016, 1.247, -6.302], [-2.563, 3.819, -6.293], [1.277, 3.852, -5.405], [-1.288, 6.398, -5.396], [-1.278, 1.263, -5.402], [-1.271, 3.836, -5.387], [-3.829, 3.815, -5.379], [1.28, 2.559, -4.518], [-1.279, 5.115, -4.515], [-1.284, 2.548, -4.52], [-3.838, 2.548, -4.495], [1.271, 5.114, -4.51], [-0.003, 5.115, -3.598], [-2.558, 2.551, -3.596], [-2.555, 5.113, -3.606], [-0.007, 0.001, -3.592], [-0.002, 2.552, -3.609], [0.0, 6.387, -2.71], [-2.555, 3.832, -2.71], [-2.555, 6.387, -2.71], [0.0, 1.278, -2.71], [0.0, 3.832, -2.71], [1.278, 3.832, -1.807], [-1.278, 1.278, -1.807], [-1.278, 3.832, -1.807], [-1.278, 6.387, -1.807], [-3.832, 3.832, -1.807], [1.278, 5.11, -0.903], [-1.278, 2.555, -0.903], [-1.278, 5.11, -0.903], [-3.832, 2.555, -0.903], [-3.832, 5.11, -0.903], [-2.555, 5.11, 0.0], [0.0, 0.0, 0.0], [0.0, 2.555, 0.0], [0.0, 5.11, 0.0], [-2.555, 2.555, 0.0], [-2.555, 6.387, 0.903], [0.0, 1.278, 0.903], [0.0, 3.832, 0.903], [0.0, 6.387, 0.903], [-2.555, 3.832, 0.903], [-1.278, 3.832, 1.807], [-1.278, 6.387, 1.807], [-3.832, 3.832, 1.807], [1.278, 3.832, 1.807], [-1.278, 1.278, 1.807], [-1.278, 5.11, 2.71], [-3.832, 2.555, 2.71], [-3.832, 5.11, 2.71], [1.278, 5.11, 2.71], [-1.278, 2.555, 2.71], [-0.001, 2.557, 3.602], [-0.002, 5.104, 3.597], [-2.554, 2.557, 3.602], [-2.55, 5.112, 3.604], [0.001, 0.002, 3.601], [-2.555, 1.273, 4.509], [-2.549, 3.834, 4.516], [-0.005, 1.28, 4.515], [0.002, 3.831, 4.512], [-2.551, 6.389, 4.514], [-3.826, 3.821, 5.392], [-1.275, 6.382, 5.393], [-1.281, 1.28, 5.394], [1.275, 3.84, 5.394], [-1.27, 3.836, 5.415], [-3.819, 2.541, 6.295], [1.265, 5.121, 6.295], [-3.828, 5.106, 6.306], [-1.273, 2.578, 6.343], [-1.277, 5.088, 6.347], [0.028, 2.474, 7.198], [-2.578, 5.182, 7.202], [-5.108, 2.552, 7.2], [-2.568, 2.473, 7.207], [0.017, 5.187, 7.211], [-2.625, 6.412, 8.046], [0.084, 1.244, 8.047], [-2.55, 1.277, 8.167], [-3.046, 3.706, 9.01], [0.507, 3.955, 9.015], [-1.51, 5.741, 9.53], [-1.028, 1.917, 9.53], [2.566, 5.103, 11.283], [-1.265, 3.829, 11.461], [1.288, 2.549, 11.396], [-2.546, 1.27, 11.588], [-0.568, 1.881, 13.343], [-1.968, 5.766, 13.35], [-3.279, 3.255, 13.328], [0.741, 4.399, 13.331], [-1.264, 3.818, 15.206], [2.568, 5.106, 15.338], [0.012, 6.391, 15.231], [1.282, 2.548, 15.319], [-3.112, 3.186, 17.208], [0.581, 4.492, 17.199], [-0.677, 1.994, 17.234], [-1.869, 5.619, 17.173]]}, "structure_relaxed_in_r2scan": {"lattice_angstrom": [[2.555, 5.11, 0.0], [-5.11, 2.555, 0.0], [-0.655, -2.54, 30.401]], "species": ["Pd", "Pd", "Pd", "Pd", "Ta", "Ta", "Pd", "Pd", "N", "N", "N", "B", "B", "B", "B", "B", "N", "N", "N", "N", "N", "B", "B", "B", "B", "B", "N", "N", "N", "N", "N", "B", "B", "B", "B", "B", "N", "N", "N", "N", "N", "B", "B", "B", "B", "B", "N", "N", "N", "N", "N", "B", "B", "B", "B", "B", "N", "N", "N", "N", "N", "B", "B", "B", "B", "B", "N", "N", "N", "N", "N", "B", "B", "B", "B", "B", "N", "N", "N", "N", "N", "B", "B", "B", "B", "B", "N", "N", "N", "N", "N", "B", "B", "B", "B", "B", "N", "N", "N", "Pd", "Pd", "Ta", "Ta", "Pd", "Pd", "Pd", "Pd", "Pd", "Pd", "Ta", "Ta", "Pd", "Pd", "Pd", "Pd", "Pd", "Pd", "Ta", "Ta"], "cartesian_positions_angstrom": [[1.981, 5.094, -11.514], [0.658, 2.544, -11.474], [-1.958, 3.861, -11.418], [-0.572, 6.349, -11.336], [-2.54, 5.904, -9.513], [-0.487, 3.633, -9.398], [-3.741, 2.996, -9.02], [1.198, 5.583, -8.94], [1.269, 2.537, -8.11], [-1.336, 5.068, -8.078], [-1.24, 2.472, -8.024], [-5.053, 2.565, -7.248], [-0.106, 5.135, -7.219], [-2.59, 5.081, -7.19], [0.036, 2.52, -7.183], [-2.492, 2.553, -7.216], [-2.56, 6.407, -6.337], [-0.019, 6.392, -6.326], [0.01, 3.844, -6.315], [0.018, 1.242, -6.306], [-2.559, 3.814, -6.296], [1.276, 3.854, -5.42], [-1.284, 6.392, -5.414], [-1.276, 1.266, -5.416], [-1.27, 3.826, -5.41], [-3.828, 3.818, -5.398], [1.281, 2.559, -4.517], [-1.283, 5.105, -4.518], [-1.273, 2.547, -4.517], [-3.829, 2.549, -4.51], [1.276, 5.114, -4.509], [-0.0, 5.114, -3.612], [-2.554, 2.551, -3.611], [-2.554, 5.113, -3.609], [0.003, 0.001, -3.612], [0.001, 2.555, -3.611], [0.0, 6.387, -2.71], [-2.555, 3.832, -2.71], [-2.555, 6.387, -2.71], [0.0, 1.278, -2.71], [0.0, 3.832, -2.71], [1.278, 3.832, -1.807], [-1.278, 1.278, -1.807], [-1.278, 3.832, -1.807], [-1.278, 6.387, -1.807], [-3.832, 3.832, -1.807], [1.278, 5.11, -0.903], [-1.278, 2.555, -0.903], [-1.278, 5.11, -0.903], [-3.832, 2.555, -0.903], [-3.832, 5.11, -0.903], [-2.555, 5.11, 0.0], [0.0, 0.0, 0.0], [0.0, 2.555, 0.0], [0.0, 5.11, 0.0], [-2.555, 2.555, 0.0], [-2.555, 6.387, 0.903], [0.0, 1.278, 0.903], [0.0, 3.832, 0.903], [0.0, 6.387, 0.903], [-2.555, 3.832, 0.903], [-1.278, 3.832, 1.807], [-1.278, 6.387, 1.807], [-3.832, 3.832, 1.807], [1.278, 3.832, 1.807], [-1.278, 1.278, 1.807], [-1.278, 5.11, 2.71], [-3.832, 2.555, 2.71], [-3.832, 5.11, 2.71], [1.278, 5.11, 2.71], [-1.278, 2.555, 2.71], [-0.001, 2.56, 3.613], [0.001, 5.111, 3.608], [-2.554, 2.559, 3.607], [-2.554, 5.109, 3.612], [-0.0, 0.002, 3.606], [-2.556, 1.281, 4.51], [-2.548, 3.832, 4.518], [0.001, 1.277, 4.516], [0.003, 3.837, 4.519], [-2.55, 6.391, 4.516], [-3.825, 3.83, 5.402], [-1.269, 6.387, 5.412], [-1.283, 1.277, 5.408], [1.278, 3.836, 5.406], [-1.272, 3.832, 5.428], [-3.814, 2.553, 6.302], [1.27, 5.113, 6.303], [-3.827, 5.108, 6.306], [-1.271, 2.572, 6.346], [-1.272, 5.09, 6.35], [0.037, 2.506, 7.202], [-2.582, 5.167, 7.201], [-5.104, 2.559, 7.204], [-2.568, 2.504, 7.225], [0.026, 5.164, 7.226], [-2.612, 6.414, 8.025], [0.067, 1.259, 8.026], [-2.55, 1.279, 8.172], [-3.079, 3.686, 9.042], [0.533, 3.982, 9.043], [-1.539, 5.68, 9.49], [-1.006, 1.986, 9.492], [2.566, 5.112, 11.221], [-1.269, 3.832, 11.497], [1.287, 2.556, 11.39], [-2.548, 1.276, 11.506], [-0.576, 1.854, 13.299], [-1.964, 5.807, 13.298], [-3.251, 3.228, 13.273], [0.717, 4.436, 13.268], [-1.26, 3.831, 15.135], [2.566, 5.11, 15.254], [0.01, 6.393, 15.152], [1.279, 2.561, 15.221], [-3.127, 3.187, 17.066], [0.597, 4.511, 17.085], [-0.655, 1.948, 17.139], [-1.907, 5.653, 17.074]]}}, {"contact_face": "(101)", "contact_strains_percent": [5.2, -4.6], "area_angstrom2": 52.2, "formula": "B68N68Pd35Ta15", "electron_barrier_eV": 3.36, "hole_barrier_eV": 2.42, "interface_energy_J_per_m2": 4.35, "k_mesh": [6, 4, 1], "largest_force_eV_per_angstrom": 0.252, "relaxation_settled": true, "thickest_mixed_layer_angstrom": 0.0, "contact_atoms": 50, "contact_atoms_over_3.6_angstrom_from_the_semiconductors": 34, "structure_from_the_learned_potential": {"lattice_angstrom": [[5.11, 0.0, 0.0], [0.0, 10.22, 0.0], [0.153, -3.897, 31.105]], "species": ["Pd", "Pd", "Pd", "Pd", "Pd", "Pd", "Pd", "Ta", "Ta", "Ta", "Pd", "Pd", "N", "N", "N", "N", "B", "B", "B", "B", "B", "B", "B", "B", "N", "N", "N", "N", "N", "N", "N", "N", "B", "B", "B", "B", "B", "B", "B", "B", "N", "N", "N", "N", "N", "N", "N", "N", "B", "B", "B", "B", "B", "B", "B", "B", "N", "N", "N", "N", "N", "N", "N", "N", "B", "B", "B", "B", "B", "B", "B", "B", "N", "N", "N", "N", "N", "N", "N", "N", "B", "B", "B", "B", "B", "B", "B", "B", "N", "N", "N", "N", "N", "N", "N", "N", "B", "B", "B", "B", "B", "B", "B", "B", "N", "N", "N", "N", "N", "N", "N", "N", "B", "B", "B", "B", "B", "B", "B", "B", "N", "N", "N", "N", "N", "N", "N", "N", "B", "B", "B", "B", "B", "B", "B", "B", "N", "N", "N", "N", "N", "N", "N", "N", "B", "B", "B", "B", "Ta", "Ta", "Ta", "Pd", "Pd", "Pd", "Pd", "Pd", "Pd", "Pd", "Pd", "Ta", "Ta", "Ta", "Pd", "Pd", "Pd", "Pd", "Pd", "Pd", "Pd", "Pd", "Pd", "Ta", "Ta", "Ta", "Pd", "Pd", "Pd", "Pd", "Pd", "Pd", "Pd", "Pd", "Pd", "Ta", "Ta", "Ta"], "cartesian_positions_angstrom": [[1.866, 0.678, -11.989], [0.193, 7.545, -11.762], [3.602, 4.045, -11.775], [1.081, 4.913, -11.09], [2.745, 8.558, -10.932], [4.745, 1.691, -10.787], [3.718, 6.177, -10.011], [2.558, 0.772, -9.548], [5.089, 8.734, -9.286], [3.786, 3.755, -9.001], [1.221, 2.859, -8.895], [1.273, 5.459, -8.623], [3.857, 0.033, -8.162], [1.274, 10.22, -8.154], [3.87, 7.621, -8.151], [1.236, 7.571, -8.119], [2.556, 7.647, -7.346], [0.003, 0.077, -7.273], [2.569, 10.17, -7.247], [5.109, 7.599, -7.202], [2.808, 2.594, -7.172], [4.85, 2.638, -7.17], [4.838, 5.065, -7.142], [2.83, 5.066, -7.13], [5.097, 1.326, -6.353], [2.576, 1.277, -6.352], [2.564, 8.918, -6.363], [2.577, 6.371, -6.337], [5.114, 8.949, -6.327], [5.08, 6.358, -6.296], [2.568, 3.824, -6.255], [5.093, 3.841, -6.249], [1.285, 1.303, -5.434], [1.284, 8.94, -5.441], [3.84, 8.938, -5.426], [1.286, 6.364, -5.422], [3.832, 1.27, -5.397], [1.278, 3.832, -5.391], [3.82, 6.404, -5.376], [3.83, 3.83, -5.323], [1.283, 0.001, -4.545], [1.278, 7.665, -4.54], [3.832, -0.0, -4.523], [1.281, 5.112, -4.502], [1.28, 2.551, -4.509], [3.831, 7.674, -4.512], [3.833, 2.541, -4.49], [3.827, 5.117, -4.481], [2.555, 7.669, -3.62], [2.554, -0.0, -3.624], [2.553, 2.55, -3.598], [2.552, 5.114, -3.591], [5.11, 7.671, -3.62], [5.117, -0.004, -3.627], [5.116, 2.55, -3.599], [5.113, 5.113, -3.594], [2.555, 8.942, -2.71], [2.555, 1.278, -2.71], [2.555, 3.832, -2.71], [2.555, 6.387, -2.71], [5.11, 8.942, -2.71], [5.11, 1.278, -2.71], [5.11, 3.832, -2.71], [5.11, 6.387, -2.71], [3.832, 6.387, -1.807], [3.832, 8.942, -1.807], [3.832, 1.278, -1.807], [3.832, 3.832, -1.807], [1.278, 6.387, -1.807], [1.278, 8.942, -1.807], [1.278, 1.278, -1.807], [1.278, 3.832, -1.807], [3.832, 7.665, -0.903], [3.832, 10.22, -0.903], [3.832, 2.555, -0.903], [3.832, 5.11, -0.903], [1.278, 7.665, -0.903], [1.278, 10.22, -0.903], [1.278, 2.555, -0.903], [1.278, 5.11, -0.903], [0.0, 5.11, 0.0], [0.0, 7.665, 0.0], [0.0, 0.0, 0.0], [0.0, 2.555, 0.0], [2.555, 5.11, 0.0], [2.555, 7.665, 0.0], [2.555, 0.0, 0.0], [2.555, 2.555, 0.0], [0.0, 6.387, 0.903], [0.0, 8.942, 0.903], [0.0, 1.278, 0.903], [0.0, 3.832, 0.903], [2.555, 6.387, 0.903], [2.555, 8.942, 0.903], [2.555, 1.278, 0.903], [2.555, 3.832, 0.903], [1.278, 3.832, 1.807], [1.278, 6.387, 1.807], [1.278, 8.942, 1.807], [1.278, 1.278, 1.807], [3.832, 3.832, 1.807], [3.832, 6.387, 1.807], [3.832, 8.942, 1.807], [3.832, 1.278, 1.807], [1.278, 5.11, 2.71], [1.278, 7.665, 2.71], [1.278, 10.22, 2.71], [1.278, 2.555, 2.71], [3.832, 5.11, 2.71], [3.832, 7.665, 2.71], [3.832, 10.22, 2.71], [3.832, 2.555, 2.71], [2.555, 2.544, 3.589], [2.557, 5.124, 3.59], [2.558, 7.664, 3.615], [2.557, 0.006, 3.615], [-0.002, 2.554, 3.591], [-0.001, 5.114, 3.593], [0.001, 7.669, 3.607], [0.002, 0.005, 3.61], [2.549, 3.835, 4.445], [5.106, 3.833, 4.48], [5.104, 1.294, 4.512], [-0.003, 6.378, 4.514], [0.004, 8.943, 4.522], [2.548, 1.277, 4.527], [2.558, 6.391, 4.531], [2.558, 8.941, 4.539], [3.797, 3.823, 5.337], [1.3, 3.831, 5.342], [1.258, 6.373, 5.426], [1.289, 8.952, 5.432], [3.845, 1.293, 5.424], [3.836, 8.956, 5.436], [3.857, 6.375, 5.436], [1.252, 1.301, 5.428], [1.295, 5.054, 6.276], [3.786, 2.596, 6.274], [1.238, 0.023, 6.316], [3.794, 5.044, 6.323], [1.305, 2.625, 6.31], [3.866, 0.02, 6.345], [1.268, 7.631, 6.348], [3.888, 7.646, 6.354], [2.539, 5.137, 7.048], [0.031, 7.771, 7.137], [2.558, 2.503, 7.146], [0.014, 0.012, 7.193], [5.059, 3.739, 7.561], [2.529, 0.182, 8.021], [2.601, 7.713, 8.077], [0.013, 1.399, 8.851], [0.161, 8.832, 8.883], [1.797, 5.182, 8.914], [2.626, 2.641, 9.256], [4.341, 6.194, 9.496], [0.094, 3.615, 10.379], [3.451, 0.069, 10.531], [1.806, 7.192, 10.582], [2.766, 4.641, 11.329], [4.323, 8.006, 11.405], [1.001, 1.17, 11.326], [3.492, 2.245, 12.103], [0.144, 5.642, 12.204], [1.789, 9.1, 12.309], [0.997, 3.217, 13.021], [2.696, 6.651, 13.148], [4.423, 10.115, 13.152], [3.606, 4.238, 13.973], [0.156, 7.663, 13.988], [1.941, 0.887, 14.023], [1.035, 5.258, 14.862], [2.774, 8.705, 14.907], [4.493, 1.916, 14.877], [1.928, 2.919, 15.728], [3.614, 6.31, 15.762], [0.246, 9.738, 15.748], [4.506, 3.942, 16.669], [1.092, 7.296, 16.552], [2.845, 0.531, 16.657], [1.969, 4.896, 17.495], [3.757, 8.347, 17.541], [0.276, 1.561, 17.495], [4.589, 5.972, 18.508], [1.173, 9.359, 18.339], [2.856, 2.537, 18.465]]}, "structure_relaxed_in_r2scan": {"lattice_angstrom": [[5.11, 0.0, 0.0], [0.0, 10.22, 0.0], [0.021, -3.911, 31.063]], "species": ["Pd", "Pd", "Pd", "Pd", "Pd", "Pd", "Pd", "Ta", "Ta", "Ta", "Pd", "Pd", "N", "N", "N", "N", "B", "B", "B", "B", "B", "B", "B", "B", "N", "N", "N", "N", "N", "N", "N", "N", "B", "B", "B", "B", "B", "B", "B", "B", "N", "N", "N", "N", "N", "N", "N", "N", "B", "B", "B", "B", "B", "B", "B", "B", "N", "N", "N", "N", "N", "N", "N", "N", "B", "B", "B", "B", "B", "B", "B", "B", "N", "N", "N", "N", "N", "N", "N", "N", "B", "B", "B", "B", "B", "B", "B", "B", "N", "N", "N", "N", "N", "N", "N", "N", "B", "B", "B", "B", "B", "B", "B", "B", "N", "N", "N", "N", "N", "N", "N", "N", "B", "B", "B", "B", "B", "B", "B", "B", "N", "N", "N", "N", "N", "N", "N", "N", "B", "B", "B", "B", "B", "B", "B", "B", "N", "N", "N", "N", "N", "N", "N", "N", "B", "B", "B", "B", "Ta", "Ta", "Ta", "Pd", "Pd", "Pd", "Pd", "Pd", "Pd", "Pd", "Pd", "Ta", "Ta", "Ta", "Pd", "Pd", "Pd", "Pd", "Pd", "Pd", "Pd", "Pd", "Pd", "Ta", "Ta", "Ta", "Pd", "Pd", "Pd", "Pd", "Pd", "Pd", "Pd", "Pd", "Pd", "Ta", "Ta", "Ta"], "cartesian_positions_angstrom": [[1.884, 0.72, -11.956], [0.249, 7.603, -11.751], [3.684, 4.115, -11.783], [1.182, 4.943, -11.103], [2.852, 8.586, -10.955], [4.703, 1.716, -10.828], [3.763, 6.19, -10.007], [2.612, 0.771, -9.548], [5.1, 8.723, -9.268], [3.72, 3.77, -9.062], [1.179, 2.846, -8.917], [1.268, 5.437, -8.634], [3.867, 0.025, -8.174], [1.286, 10.231, -8.188], [3.868, 7.614, -8.173], [1.25, 7.546, -8.132], [2.566, 7.64, -7.338], [0.013, 0.078, -7.282], [2.569, 10.172, -7.252], [5.11, 7.58, -7.21], [2.745, 2.606, -7.192], [4.896, 2.647, -7.187], [4.869, 5.054, -7.153], [2.793, 5.071, -7.148], [5.107, 1.328, -6.366], [2.568, 1.293, -6.36], [2.56, 8.922, -6.363], [2.581, 6.368, -6.33], [5.106, 8.947, -6.34], [5.079, 6.349, -6.296], [2.564, 3.828, -6.258], [5.091, 3.835, -6.245], [1.283, 1.303, -5.453], [1.274, 8.941, -5.458], [3.833, 8.941, -5.448], [1.282, 6.363, -5.435], [3.833, 1.277, -5.428], [1.278, 3.832, -5.39], [3.824, 6.395, -5.391], [3.826, 3.83, -5.336], [1.277, 0.008, -4.539], [1.28, 7.664, -4.534], [3.832, 0.002, -4.53], [1.279, 5.112, -4.504], [1.275, 2.547, -4.511], [3.832, 7.672, -4.514], [3.83, 2.541, -4.496], [3.828, 5.117, -4.482], [2.552, 7.669, -3.617], [2.552, 0.001, -3.621], [2.551, 2.549, -3.606], [2.552, 5.113, -3.602], [5.113, 7.667, -3.618], [5.11, 0.0, -3.621], [5.11, 2.546, -3.605], [5.111, 5.115, -3.603], [2.555, 8.942, -2.71], [2.555, 1.278, -2.71], [2.555, 3.832, -2.71], [2.555, 6.387, -2.71], [5.11, 8.942, -2.71], [5.11, 1.278, -2.71], [5.11, 3.832, -2.71], [5.11, 6.387, -2.71], [3.832, 6.387, -1.807], [3.832, 8.942, -1.807], [3.832, 1.278, -1.807], [3.832, 3.832, -1.807], [1.278, 6.387, -1.807], [1.278, 8.942, -1.807], [1.278, 1.278, -1.807], [1.278, 3.832, -1.807], [3.832, 7.665, -0.903], [3.832, 10.22, -0.903], [3.832, 2.555, -0.903], [3.832, 5.11, -0.903], [1.278, 7.665, -0.903], [1.278, 10.22, -0.903], [1.278, 2.555, -0.903], [1.278, 5.11, -0.903], [0.0, 5.11, 0.0], [0.0, 7.665, 0.0], [0.0, 0.0, 0.0], [0.0, 2.555, 0.0], [2.555, 5.11, 0.0], [2.555, 7.665, 0.0], [2.555, 0.0, 0.0], [2.555, 2.555, 0.0], [0.0, 6.387, 0.903], [0.0, 8.942, 0.903], [0.0, 1.278, 0.903], [0.0, 3.832, 0.903], [2.555, 6.387, 0.903], [2.555, 8.942, 0.903], [2.555, 1.278, 0.903], [2.555, 3.832, 0.903], [1.278, 3.832, 1.807], [1.278, 6.387, 1.807], [1.278, 8.942, 1.807], [1.278, 1.278, 1.807], [3.832, 3.832, 1.807], [3.832, 6.387, 1.807], [3.832, 8.942, 1.807], [3.832, 1.278, 1.807], [1.278, 5.11, 2.71], [1.278, 7.665, 2.71], [1.278, 10.22, 2.71], [1.278, 2.555, 2.71], [3.832, 5.11, 2.71], [3.832, 7.665, 2.71], [3.832, 10.22, 2.71], [3.832, 2.555, 2.71], [2.555, 2.544, 3.599], [2.556, 5.124, 3.606], [2.557, 7.659, 3.635], [2.554, -0.002, 3.627], [-0.001, 2.542, 3.598], [0.001, 5.118, 3.606], [0.001, 7.66, 3.628], [0.001, 0.001, 3.62], [2.547, 3.836, 4.446], [5.103, 3.83, 4.466], [5.109, 1.287, 4.516], [0.003, 6.375, 4.54], [0.002, 8.939, 4.527], [2.551, 1.274, 4.525], [2.561, 6.387, 4.557], [2.553, 8.936, 4.551], [3.811, 3.828, 5.321], [1.285, 3.83, 5.337], [1.27, 6.358, 5.471], [1.28, 8.952, 5.448], [3.841, 1.288, 5.436], [3.832, 8.958, 5.453], [3.856, 6.37, 5.477], [1.262, 1.298, 5.439], [1.306, 5.036, 6.31], [3.787, 2.589, 6.254], [1.226, 0.025, 6.314], [3.801, 5.05, 6.311], [1.291, 2.62, 6.288], [3.861, 0.017, 6.349], [1.243, 7.628, 6.378], [3.887, 7.663, 6.381], [2.569, 4.768, 7.071], [0.014, 7.798, 7.179], [2.563, 2.812, 7.119], [0.006, 0.019, 7.199], [5.048, 3.737, 7.516], [2.507, 0.277, 7.979], [2.557, 7.804, 8.067], [-0.105, 1.436, 8.837], [0.186, 8.874, 8.958], [1.705, 5.26, 8.908], [2.48, 2.655, 9.302], [4.234, 6.233, 9.514], [-0.02, 3.662, 10.343], [3.256, 0.069, 10.481], [1.747, 7.233, 10.574], [2.667, 4.698, 11.296], [4.222, 8.051, 11.408], [0.85, 1.215, 11.3], [3.398, 2.267, 12.06], [0.044, 5.69, 12.188], [1.678, 9.124, 12.308], [0.902, 3.262, 12.988], [2.576, 6.676, 13.155], [4.314, 10.147, 13.133], [3.51, 4.262, 13.942], [0.04, 7.701, 13.98], [1.823, 0.928, 13.989], [0.929, 5.286, 14.836], [2.681, 8.743, 14.882], [4.407, 1.944, 14.836], [1.83, 2.964, 15.7], [3.522, 6.332, 15.752], [0.158, 9.767, 15.738], [4.424, 3.963, 16.61], [1.003, 7.322, 16.52], [2.761, 0.581, 16.603], [1.89, 4.933, 17.479], [3.636, 8.379, 17.504], [0.198, 1.6, 17.472], [4.49, 5.996, 18.452], [1.079, 9.397, 18.305], [2.788, 2.574, 18.436]]}}], "notes_on_the_results": {"notes": ["the search could add or remove atoms at the chemical potentials given, as if from a reservoir, and the interface energy includes what that gained; had the two crystals been their only source, with pure elements left over, the same cells would give 4.63 J/m², or less if those elements reacted in turn"]}, "run_times": ["structure search with the learned potential PET-MAD, 2 runs (119 to 186 atoms): 874 to 971 s each on 16 vCPUs (AMD EPYC, Intel Xeon).", "r²SCAN relaxation in our DFT code, 2 runs (119 to 186 atoms): 196 to 846 s each on 16 vCPUs (AMD EPYC, Intel Xeon).", "r²SCAN single point in our DFT code (119 atoms): 314 s on 16 vCPUs (AMD EPYC).", "r²SCAN single point in our DFT code (186 atoms): 234 s on 16 vCPUs (AMD EPYC)."]}